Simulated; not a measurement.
{"material": "amorphous Hf₅₁Nb₃₁Y₁₈ oxide", "family": "amorphous high-κ oxides", "design": {"base": "Hf", "second": "Nb", "second_percent": 31, "third": "Y", "third_percent": 18, "fourth": null, "fourth_percent": 0, "nitrogen": 0}, "nominal_atomic_percent": {"Hf": 16.64, "Nb": 10.11, "O": 67.37, "Y": 5.87}, "method": "One cell of this glass, which learned potentials quenched from the melt and DFT then relaxed. One cell's values scatter about the glass's. Springs kept the hot anions from pairing. So fast a quench leaves more disorder than a real glass has, and the composition may really crystallise or unmix. VASP then calculated the cells in r²SCAN+rVV10 at one k-point, without spin. A cell counts as relaxed if no force is over 0.15 eV/Å. A learned potential proposes how the ions follow a strain or a field, and directions in which it slides are pinned. That can leave one cell's modulus a fifth too high. The moduli are Voigt's averages, an upper bound. Neighbours are counted within 1.32 times the cation's usual distance to its three nearest anions, and their means are over the cations. The mean bond length averages each kind of bond's median. The formation energy is from the elements' crystals and molecules, whose runs had their own cutoff and k-meshes, with no correction. The electrons' responses are plain r²SCAN's. The spectrum is of independent electrons on a finer mesh, with the empty bands raised by HSE06's shift. Tauc's line is fitted where α is 30,000 to 200,000 per cm, and no gap is given where it ends well below the cells' lowest transitions. The index is at 633 nm, from ε∞ in a finite field, with that spectrum's dispersion.", "check_against_measurements": {"summary": "Against measurements on dense films and bulk glasses of oxides and oxynitrides, this method's mean error, and its root-mean-square error in a change, were: density 1% low and 5% (45 cases); Young's modulus 18% low and 21% (29 cases); index 1% high and 3% (34 cases); dielectric constant κ 3% low and 37% (76 cases); Tauc gap 13% low and 23% (31 cases, and 1 with no value). Over amorphous materials of all sorts, they were 1% high and 2% for 50 bond lengths, and 1% high and 13% for 53 coordination numbers. No formation energy or thermal conductivity was compared.", "properties": {"density": {"bar": "met", "least_change_taken_as_resolved": "12%"}, "Young's modulus": {"bar": "missed, with an error in a change of 21% (23% among films), against a bar of 11% and 64% for predicting no change", "least_change_taken_as_resolved": "26%"}, "refractive index": {"bar": "missed, with an error in a change of 4.1% among films, against a bar of 3.5% and 19% for predicting no change", "least_change_taken_as_resolved": "7%"}, "dielectric constant κ": {"bar": "missed, with an error in a change of 37% (45% among films), against a bar of 15% and 90% for predicting no change", "least_change_taken_as_resolved": "57%"}, "Tauc gap": {"bar": "missed, with an error in a change of 23%, against a bar of 9% and 39% for predicting no change", "least_change_taken_as_resolved": "26%"}, "mean bond length": {"bar": "missed, with an error in a change of 2.7% among films, against a bar of 2% and 22% for predicting no change", "least_change_taken_as_resolved": "4%"}, "mean coordination number": {"bar": "missed, with an error in a change of 13% (15% among films), against a bar of 10% and 69% for predicting no change", "least_change_taken_as_resolved": "17%"}}}, "atoms_in_the_cell": {"Hf": 16, "Nb": 10, "O": 66, "Y": 6}, "density_g_per_cm3": 6.928, "youngs_modulus_gpa": 117.975, "mean_coordination": 6.219, "mean_bond_length_angstrom": 2.109, "formation_energy_ev_per_atom": -3.456, "bulk_modulus_gpa": 106.49, "shear_modulus_gpa": 44.845, "failures": [], "structure_from_the_learned_potential": {"cubic_cell_side_angstrom": 10.927, "positions_angstrom": {"Hf": [[0.59, 7.105, 10.141], [1.636, 0.288, 4.34], [8.171, 9.402, 2.528], [10.748, 1.448, 6.803], [4.786, 6.557, 4.845], [3.402, 1.797, 1.701], [6.439, 1.098, 2.385], [9.587, 9.527, 6.041], [7.717, 1.099, 6.967], [8.222, 7.026, 10.859], [7.692, 4.217, 7.696], [5.839, 3.49, 4.673], [9.41, 1.884, 3.692], [2.671, 9.418, 9.913], [5.532, 9.133, 0.504], [0.384, 10.47, 1.352]], "Nb": [[5.21, 9.725, 5.104], [5.681, 6.212, 1.833], [3.009, 4.411, 10.786], [3.379, 0.402, 7.175], [9.412, 6.907, 7.808], [3.038, 8.137, 2.639], [4.601, 5.602, 7.746], [2.043, 3.36, 5.039], [0.753, 2.236, 10.411], [8.489, 3.527, 0.469]], "O": [[2.215, 10.767, 8.485], [8.142, 5.953, 9.027], [2.177, 7.815, 9.061], [5.009, 2.474, 2.978], [3.408, 5.34, 9.157], [3.917, 3.465, 5.292], [6.601, 10.495, 6.276], [2.35, 1.914, 3.461], [10.288, 0.789, 0.123], [7.93, 3.271, 9.537], [1.992, 1.549, 6.291], [9.499, 10.871, 7.721], [6.036, 7.091, 0.178], [4.341, 9.637, 7.005], [7.403, 2.451, 3.884], [6.664, 2.753, 6.452], [0.477, 10.456, 5.848], [6.988, 10.329, 1.123], [3.674, 0.055, 5.058], [0.282, 1.756, 8.717], [4.57, 1.452, 7.988], [0.016, 6.098, 8.472], [9.497, 3.326, 2.212], [7.565, 5.096, 0.817], [1.906, 0.766, 0.491], [10.37, 3.595, 10.766], [4.222, 2.749, 0.12], [2.044, 9.88, 2.824], [0.94, 9.029, 0.027], [10.907, 0.455, 3.109], [1.521, 7.183, 2.95], [3.416, 8.6, 0.801], [10.058, 6.368, 0.566], [0.119, 2.34, 4.915], [4.684, 0.285, 1.444], [4.57, 5.086, 0.875], [3.43, 6.236, 6.263], [7.152, 2.213, 0.791], [8.434, 0.49, 2.706], [2.159, 3.185, 9.548], [5.25, 8.098, 2.342], [8.313, 8.5, 7.308], [10.524, 7.696, 6.276], [3.702, 8.412, 4.474], [5.838, 5.198, 6.07], [7.168, 0.506, 8.847], [1.747, 5.804, 0.343], [6.118, 7.985, 5.257], [1.714, 4.622, 3.73], [5.765, 4.192, 8.499], [7.318, 8.817, 10.099], [8.815, 8.782, 4.341], [9.595, 9.336, 1.203], [8.617, 5.634, 6.508], [9.697, 8.069, 9.521], [9.067, 0.666, 5.434], [6.34, 5.353, 3.613], [9.1, 2.702, 7.191], [6.186, 10.388, 3.674], [4.699, 9.735, 9.735], [7.749, 7.381, 2.135], [5.453, 7.095, 8.162], [10.178, 5.828, 3.871], [3.979, 6.226, 3.026], [1.857, 3.332, 1.136], [1.275, 4.436, 6.288]], "Y": [[8.932, 10.324, 9.898], [0.299, 5.038, 2.002], [6.225, 9.157, 8.149], [0.981, 6.294, 5.137], [5.848, 2.235, 9.687], [8.304, 6.566, 4.342]]}}, "structure_relaxed_by_dft": {"cubic_cell_side_angstrom": 10.881, "positions_angstrom": {"Hf": [[0.613, 7.069, 10.097], [1.626, 0.279, 4.328], [8.12, 9.36, 2.529], [10.704, 1.459, 6.781], [4.773, 6.515, 4.809], [3.395, 1.781, 1.708], [6.425, 1.096, 2.367], [9.543, 9.497, 6.031], [7.686, 1.1, 6.947], [8.192, 6.999, 10.818], [7.64, 4.215, 7.651], [5.821, 3.474, 4.657], [9.378, 1.877, 3.676], [2.64, 9.432, 9.895], [5.507, 9.103, 0.493], [0.38, 10.41, 1.361]], "Nb": [[5.2, 9.672, 5.069], [5.664, 6.178, 1.803], [3.0, 4.384, 10.718], [3.361, 0.393, 7.136], [9.385, 6.882, 7.787], [3.018, 8.084, 2.62], [4.552, 5.577, 7.72], [2.041, 3.345, 5.022], [0.757, 2.217, 10.382], [8.457, 3.523, 0.454]], "O": [[2.173, 10.742, 8.433], [8.105, 5.922, 8.992], [2.161, 7.832, 9.009], [4.98, 2.47, 2.958], [3.326, 5.354, 9.108], [3.914, 3.46, 5.294], [6.588, 10.449, 6.229], [2.333, 1.913, 3.453], [10.246, 0.801, 0.144], [7.886, 3.258, 9.483], [1.991, 1.543, 6.245], [9.455, 10.847, 7.699], [5.996, 7.061, 0.153], [4.325, 9.588, 6.952], [7.37, 2.425, 3.875], [6.616, 2.736, 6.436], [0.486, 10.411, 5.839], [6.976, 10.3, 1.09], [3.669, 0.052, 5.015], [0.262, 1.772, 8.684], [4.557, 1.444, 7.942], [0.036, 6.058, 8.436], [9.452, 3.318, 2.202], [7.507, 5.079, 0.818], [1.92, 0.71, 0.461], [10.331, 3.59, 10.717], [4.203, 2.73, 0.125], [2.042, 9.845, 2.807], [0.932, 8.964, 0.06], [10.857, 0.452, 3.108], [1.489, 7.157, 2.945], [3.407, 8.551, 0.79], [10.009, 6.323, 0.56], [0.117, 2.342, 4.894], [4.667, 0.264, 1.435], [4.562, 5.051, 0.839], [3.402, 6.191, 6.206], [7.141, 2.194, 0.779], [8.407, 0.484, 2.69], [2.18, 3.131, 9.491], [5.239, 8.066, 2.338], [8.277, 8.472, 7.292], [10.49, 7.677, 6.261], [3.69, 8.361, 4.45], [5.843, 5.184, 6.053], [7.13, 0.492, 8.82], [1.75, 5.776, 0.366], [6.113, 7.939, 5.225], [1.726, 4.608, 3.716], [5.707, 4.179, 8.473], [7.278, 8.77, 10.053], [8.786, 8.749, 4.328], [9.549, 9.293, 1.198], [8.591, 5.614, 6.478], [9.667, 8.035, 9.486], [9.029, 0.664, 5.413], [6.313, 5.328, 3.6], [9.053, 2.715, 7.137], [6.186, 10.318, 3.63], [4.666, 9.723, 9.682], [7.706, 7.351, 2.107], [5.423, 7.063, 8.121], [10.133, 5.799, 3.876], [3.95, 6.192, 2.989], [1.831, 3.284, 1.116], [1.25, 4.401, 6.284]], "Y": [[8.877, 10.292, 9.882], [0.292, 5.023, 2.013], [6.2, 9.118, 8.111], [0.986, 6.264, 5.156], [5.815, 2.212, 9.646], [8.263, 6.544, 4.356]]}}, "run_times": ["melt and quench on the learned potential PET-MAD-S 1.6 (with VASP's single points, to correct its pressure), 6 runs (98 to 102 atoms): 7,016 to 7,883 s each on 4 vCPUs (AMD EPYC, Intel Xeon).", "r²SCAN+rVV10 relaxation in VASP, 6 runs (98 to 102 atoms): 342 to 1,866 s each on 16 vCPUs (AMD EPYC, Intel Xeon).", "r²SCAN response to a field in VASP, 4 runs (98 to 101 atoms): 1,507 to 2,991 s each on 16 vCPUs (AMD EPYC, Intel Xeon).", "r²SCAN+rVV10 force constants in VASP, 4 runs (98 to 101 atoms): 519 to 1,521 s each on 16 vCPUs (AMD EPYC, Intel Xeon).", "r²SCAN+rVV10 elastic constants in VASP, 6 runs (98 to 102 atoms): 825 to 1,731 s each on 16 vCPUs (AMD EPYC, Intel Xeon).", "HSE06 levels in VASP, 4 runs (98 to 101 atoms): 334 to 445 s each on 16 vCPUs (AMD EPYC).", "r²SCAN optical spectrum in VASP, 4 runs (98 to 101 atoms): 657 to 1,102 s each on 16 vCPUs (AMD EPYC, Intel Xeon)."]}